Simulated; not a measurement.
{"formula": "Sn5GeTe7", "space_group": "C2/m", "property": "orbital make-up of the electronic states", "method": {"name": "r²SCAN+rVV10, with Löwdin's projections of the states", "program": "our DFT code", "known_error": "In our tests on 61 crystals, our DFT code and VASP agreed within 0.05 eV on a centre and 1 point on a share nine times in ten, but another choice of orbitals often changes a share by 10 to 60% of itself, and typically moves a centre by 0.1 eV, or by 0.3 for an early metal's d and 0.7 for a metal's p."}, "notes": ["Our DFT code projects the states on free atoms' orbitals, made orthogonal by Löwdin's method, and our own script averages over energy, so counts and shares are approximate.", "A shell's centre is the mean energy of the middle 80% of its filled states, over all its element's atoms, and its marks are the means around their 10% and 90% points. Its count includes its share of the bonds, so a formally empty shell has one too.", "Energies are from the Fermi level, and states are counted down to −17 eV. A shell may have gaps between its marks, so its centre is a mean and needn't be a level. Weight in a distant band can pull a mark far out, and the centre too.", "Densities of states are of both spins, and are converged to about 5%, except beside narrow peaks and in dips. Those at the Fermi level are averaged over about 0.1 eV, so beside a steep edge they take in its tail.", "The rest of the states lies in shells that aren't named, such as most elements' outer s, or in no orbital, as between the atoms.", "These states are calculated without spin–orbit coupling, which would split Sn 5p and Te 5p."], "values": {"filled_shells": {"Sn 5s": {"electrons_per_atom": 1.8, "centre_eV": -6.38, "lower_mark_eV": -9.9, "upper_mark_eV": -1.0}, "Sn 5p": {"electrons_per_atom": 2.1, "centre_eV": null, "lower_mark_eV": null, "upper_mark_eV": -1.2}, "Ge 4s": {"electrons_per_atom": 1.9, "centre_eV": -7.47, "lower_mark_eV": -10.9, "upper_mark_eV": -1.6}, "Ge 4p": {"electrons_per_atom": 2.1, "centre_eV": null, "lower_mark_eV": null, "upper_mark_eV": -1.1}, "Te 5s": {"electrons_per_atom": 1.8, "centre_eV": -11.28, "lower_mark_eV": -12.4, "upper_mark_eV": -7.0}, "Te 5p": {"electrons_per_atom": 4.2, "centre_eV": -2.79, "lower_mark_eV": -6.3, "upper_mark_eV": -0.8}}, "states_at_the_fermi_level_per_eV_per_atom": 0.45, "mean_states_per_eV_per_atom_in_ranges_from_the_fermi_level": {"−1.5 to 0 eV": 0.5, "−0.3 to 0 eV": 0.47, "0 to 0.3 eV": 0.4, "0 to 1.5 eV": 0.23}, "shares_at_the_fermi_level_percent": {"Te 5p": 59, "Sn 5s": 22, "Sn 5p": 11, "Ge 4p": 3, "Te 5s": 2, "Ge 4s": 1, "the rest": 3}, "states_at_the_fermi_level_per_eV_per_atom_of_its_element": {"Sn 5s": 0.26, "Sn 5p": 0.13, "Ge 4s": 0.056, "Ge 4p": 0.18, "Te 5s": 0.015, "Te 5p": 0.49}}, "structure": {"cell": {"a": 14.596, "b": 4.321, "c": 26.032, "beta": 91.25}, "sites": [["Sn", "2a", 0, 0, 0], ["Sn", "2c", 0, 0, 0.5], ["Sn", "4i", 0.2705, 0, 0.4218], ["Sn", "4i", 0.2801, 0, 0.0776], ["Sn", "4i", 0.436, 0, 0.8535], ["Sn", "4i", 0.4418, 0, 0.6493], ["Ge", "4i", 0.1594, 0, 0.7171], ["Te", "4i", 0.0886, 0, 0.8906], ["Te", "4i", 0.0932, 0, 0.6131], ["Te", "4i", 0.1836, 0, 0.3164], ["Te", "4i", 0.1942, 0, 0.1788], ["Te", "4i", 0.3615, 0, 0.9636], ["Te", "4i", 0.3629, 0, 0.5345], ["Te", "4i", 0.452, 0, 0.2513]], "relaxed_in": "r²SCAN+rVV10", "starting_structure": "a calculated one from the Alexandria database"}, "ground_state": {"method": "r²SCAN+rVV10", "program": "our DFT code", "energy_above_hull_meV_per_atom": 38, "magnetic_order": "none"}, "notes_on_the_results": {"notes": ["Part of Sn 5p lies far down, among the s bands, which pull its lower mark down to −11.1 eV, and can pull its centre too, which comes out at −3.93 eV, so neither is given as a value.", "Part of Ge 4p lies far down, among the s bands, which pull its lower mark down to −9.8 eV, and can pull its centre too, which comes out at −3.49 eV, so neither is given as a value.", "Within 1.5 eV of the Fermi level the density of states, per eV and atom and averaged over about 0.1 eV, is highest (0.71) at the lower end of that range. Within 1.5 eV of the Fermi level it is lowest (0.016) at +0.60 eV.", "The remaining notes are on the crystal's structure and ground state.", "The crystal's relaxation began in space group Cm with 26 atoms in the primitive cell, and ended within 0.03 Å of the higher symmetry of space group C2/m."]}, "run_times": {"this_property": ["Our DFT code, r²SCAN+rVV10 single point with density of states (26 atoms, 243 k-points, 768-point k-mesh for the density of states): 22 min on 16 vCPUs (Intel Xeon)."]}}